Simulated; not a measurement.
{"formula": "SrCaPtAu", "space_group": "Amm2", "property": "optical response and colour of a metal", "method": {"name": "r²SCAN", "program": "dft", "known_error": "In our tests on 21 metals, its reflectance near 633 nm missed the measured one by 4 percentage points in the median, but by 19 to 28 in copper, TiN and AuAl₂, and in an earlier test by 38 in VN."}, "notes": ["The spectrum is that of independent particles, without local fields or spin–orbit coupling. The free electrons' damping isn't calculated, but taken as 0.1 eV. The transitions between bands are smeared by 0.1 eV, and their lifetimes, which would smooth peaks and dips, are left out.", "A reflectance is a flat surface's at normal incidence, and the colour is that of its mirror reflection in daylight. They and ε are means over polarisations. The film is free-standing and has that mean ε, and the sunlight is AM1.5G. The sphere is far smaller than the wavelength, and a value for a range is a mean over photon energy.", "r²SCAN puts the filled d bands of Au too high, so any transitions from them begin too low, in a true metal by some tenths of an eV.", "The lowest plasmon is taken as the first energy at which ε₁ rises through zero with an ε₂ under 2, or under 5 if that zero is sharp. The strongest peak of energy loss can lie far higher."], "structure": {"cell": {"a": 4.51, "b": 4.126, "c": 11.123}, "sites": [["Sr", "2a", 0, 0, 0], ["Ca", "2b", 0.5, 0, 0.281], ["Pt", "2a", 0, 0, 0.7227], ["Au", "2b", 0.5, 0, 0.5695]], "relaxed_in": "r²SCAN", "starting_structure": "a calculated one from the Alexandria database"}, "values": {"unscreened_plasma_energy_of_free_electrons_eV": 4.14, "least_unscreened_plasma_energy_over_polarisations_eV": 3.3, "polarisation_of_plasmon_and_onset": "along a", "lowest_plasmon_eV": 1.23, "interband_onset_eV": null, "width_of_clear_window_above_plasmon_eV": 0.0, "reflectance_percent": {"450 nm": 45, "550 nm": 48, "633 nm": 43, "650 nm": 42}, "permittivity_at_633_nm": {"ε1": 4.5, "ε2": 13}, "interband_ε2": {"0.5 eV": 14, "0.75 eV": 9.5, "1 eV": 12, "1.25 eV": 6.5, "1.5 eV": 9.8, "2 eV": 13, "3 eV": 10, "5 eV": 4.7}, "colour_CIELAB": {"L*": 74, "a*": -2, "b*": 2, "C*": 3}, "sunlight_absorbed_by_an_opaque_piece_percent": 52, "daylight_through_a_10_nm_film_percent": 31, "width_of_hyperbolic_range_eV": 0.0, "absorption_of_a_small_sphere_in_water_um2_per_um3": {"400 to 700 nm": 18, "700 to 1350 nm": 10}, "mean_interband_ε2_from_800_to_2500_nm": 9.7}, "ground_state": {"method": "r²SCAN", "program": "dft", "energy_above_hull_meV_per_atom": 20, "magnetic_order": "none"}, "notes_on_the_results": {"notes": ["The free electrons' plasma energy is 4.14 eV (4.8 along a, 4.2 along b and 3.3 along c). The plasmon is given for light polarised along a, where the crystal conducts best. With the transitions between bands, the lowest plasmon lies at 1.23 eV, where that polarisation's ε₁ rises through zero and ε₂, with the free electrons' part, is 4.7. With such a loss a zero counts only if its width is under a fifth of its energy, and this one's width is 0.18 eV, which depends on the assumed damping. By axis, the lowest plasmons are: 1.23 eV along a, none under 8 eV (a zero at 1.37 eV is too damped) along b and 7.77 eV (a zero at 0.65 eV is too damped) along c.", "Up to 8 eV, the mean ε₂ of the transitions between bands has a local peak of 16 at 2.2 eV. For light polarised along a, the ε₂ of the transitions between bands is already over 1 at 0.3 eV, the lowest energy that is looked at, so no onset is given. It is over 1 at the plasmon, so no clear window, in which it would stay under 1, opens there.", "At 633 nm, by axis, ε is 0.34 + 20i along a, 9.2 + 6.9i along b and 3.9 + 13i along c. Depending on the polarisation, it reflects 54% along a, 32% along b and 42% along c, a contrast of 22 points.", "Between 0.5 and 5 eV, a small sphere of it in water absorbs with its most prominent peak at 1.19 eV, where its cross-section for each volume is 19 μm² per μm³ and ε is −4.2 + 5.1i for the polarisation that absorbs most. By 5 eV that cross-section has risen further, to 85. The sphere's plasmon needs ε₁ near −3.5 and a small ε₂.", "From 3.86 eV to 7.25 eV, ε₁ is negative for one polarisation and positive for another, and that is the widest of several such stretches. But to count as hyperbolic it has to be larger in size than ε₂ in both, and no such range is 0.05 eV wide. Within that stretch it comes nearest at 4.52 eV, where ε is −2.3 + 4.0i along a, 1.9 + 4.8i along b and −1.8 + 6.1i along c."]}, "run_times": {"this_property": ["r²SCAN single point with independent-particle optics (4 atoms, 576 k-points, 75 bands, k·p interpolation between the k-points): 91 s on 4 vCPUs (Intel Xeon)."]}}